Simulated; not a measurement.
{"formula": "La4BiSb2", "space_group": "I-42d", "property": "magnetic ground state among collinear orders", "method": {"name": "r²SCAN+rVV10", "program": "dft", "known_error": "On metals with no moment on V to Ni or in an f shell in our tests, it told rightly whether a magnet has a net moment or is an antiferromagnet in 4 of 7, gave moments to 7 of 18 that have no magnetic order, and made weak magnets' moments several times too large. Its competing phases and elements may have used any of our builds. Put on one zero, their energies agreed within 0.13 meV per atom in nine of ten, but about one magnetic run in fifty ended in another state."}, "notes": ["The moments are spins alone, and a site's is that within a sphere whose radius is about 0.4 of its atom's shortest bond.", "The values with spin–orbit coupling rest on a further run, with no atom moved and the spins started along c. All the others leave it out."], "caution": "Some of these results are doubtful; see the notes after them.", "values": {"magnetic_order": "ferromagnetic", "kind_of_order_is_decided_in_this_method": false, "net_moment_μB_per_formula_unit": 1.46, "magnetisation_T": 0.074, "site_moments_μB": {"La": 0.15}, "spin_polarisation_at_fermi_level_percent": -15, "with_spin_orbit": {"net_spin_moment_μB_per_formula_unit": 1.28}, "without_it_on_the_same_k_points": {"net_spin_moment_μB_per_formula_unit": 1.25}, "list_of_orders": [{"order": "parallel spins", "energy_meV_per_magnetic_atom": 0}, {"order": "no moments", "energy_meV_per_magnetic_atom": 0.7}]}, "structure": {"cell": {"a": 9.748, "c": 9.721}, "sites": [["La", "16e", 0.0706, 0.1762, 0.308], ["Bi", "4a", 0, 0, 0], ["Sb", "8d", 0.3718, 0.25, 0.125]], "relaxed_in": "r²SCAN+rVV10", "starting_structure": "a calculated one from the Alexandria database"}, "ground_state": {"method": "r²SCAN+rVV10", "program": "dft", "energy_above_hull_meV_per_atom": 10}, "notes_on_the_results": {"notes": ["By their coarse meshes of k-points, the list's energies can be several meV off.", "The polarisation is averaged over about 0.1 eV, and is negative since it favours the minority spin.", "The magnetic order is undecided, since the lowest states are too close to rank with confidence. One of them has no moments, and the values are for another. DFT often gives a metal weak moments that the real one lacks, so this one's may not be real.", "This is the lowest state found from 30 collinear starts. The list's distances and energies, per La, are from rougher runs with fewer k-points, on the structure relaxed from parallel spins. With the full k-points, and relaxed only where that promised a gain, the best other state lies 1.9 meV per La higher."]}}